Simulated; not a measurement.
{"formula": "La2Au4Ga3Al", "space_group": "P-4m2", "property": "pair of antisites", "of": {"defect": "Al and Ga on each other's sites", "charge": 0}, "method": {"name": "r²SCAN supercell, relaxed in a fixed cell", "program": "dft", "known_error": "It wasn't checked against measurement; in our tests larger cells changed it by up to 0.52 eV, and may change it by more where the two atoms aren't neighbours or leave their sites."}, "notes": ["Two nearby atoms of unlike elements, from among Al, Au, Ga and La, were exchanged in a supercell of 50 atoms that repeats every 9.9 Å, and all atoms were relaxed in the fixed cell.", "An element's sites are numbered in the order in which the structure lists them.", "The values leave out spin–orbit coupling."], "structure": {"cell": {"a": 4.445, "c": 10.531}, "sites": [["La", "2g", 0, 0.5, 0.2476], ["Au", "1a", 0, 0, 0], ["Au", "1b", 0.5, 0.5, 0], ["Au", "2g", 0, 0.5, 0.6274], ["Ga", "1c", 0.5, 0.5, 0.5], ["Ga", "2g", 0, 0.5, 0.8681], ["Al", "1d", 0, 0, 0.5]], "relaxed_in": "r²SCAN", "starting_structure": "a calculated one from the Alexandria database"}, "values": {"energy_to_exchange_two_nearby_atoms_eV": -0.07}, "ground_state": {"method": "r²SCAN", "program": "dft", "energy_above_hull_meV_per_atom": 3, "magnetic_order": "none"}, "notes_on_the_results": {"notes": ["The cheapest pair that stays exchanged is Al–Ga1 (3.14 Å), whose exchange takes −0.07 eV. Since that is below zero, the crystal is lower with some atoms exchanged than in this order.", "The mean distance to the atoms that were nearest to each site goes from 2.60 to 2.61 Å with Ga on Al's site (4 Au) and from 2.60 to 2.57 Å with Al on Ga1's site (4 Au).", "A learned potential (PET-OMat) gave DFT its first guesses, and found no other low minimum by pushing the atoms around this pair, leaving aside any in which it goes back. Also relaxed: Al–Ga2 (4.47 Å), 0.09 eV higher; Au2–Ga2 (2.62 Å), 0.58 eV higher; Au1–Ga2 (2.62 Å), 0.58 eV higher; Au1–Ga1 (6.13 Å), 0.75 eV higher; Au2–Ga1 (5.27 Å), 0.80 eV higher; Au3–Ga1 (2.60 Å), 0.85 eV higher; Au3–Ga2 (2.53 Å), 0.86 eV higher; Al–Au2 (6.13 Å), 0.88 eV higher; Al–Au1 (5.27 Å), 0.89 eV higher; Au2–La (3.43 Å), 3.71 eV higher; Au1–La (5.61 Å), 3.98 eV higher; Au2–La (5.61 Å), 4.01 eV higher; and 2 more. Part of that comparison is only on the relaxation's coarser k-points. Al–La (3.46 Å), Au1–La (3.43 Å), Ga2–La (3.37 Å), Au3–La (3.41 Å), Ga1–La (3.46 Å) and Au3–La (4.00 Å) don't count, since on relaxing one of the two atoms goes back to its own site. Further pairs were relaxed only with that potential, which puts Al–Au3 (2.60 Å) and Ga1–La (5.64 Å) higher, though it can misrank them."]}, "run_times": {"this_property": ["The learned potential PET-OMat, relaxations of a supercell with an antisite pair, 2 runs (50 atoms): 53 s (17 defect positions) and 87 s (6 defect positions) on 16 vCPUs.", "r²SCAN relaxation in a fixed cell, 24 runs (50 atoms, 18 k-points): from 43 s (4 steps) to 7.8 min (23 steps) on 16 vCPUs, summing to 46 min.", "r²SCAN single point, 5 runs: from 46 s (10 atoms, 720 k-points) to 3.8 min (50 atoms, 144 k-points) on 16 vCPUs (AMD EPYC), summing to 16 min.", "r²SCAN single point (10 atoms, 90 k-points): 29 s on 4 vCPUs (AMD EPYC).", "Together these used 17 vCPU-hours.", "Its runs, timed or not, include those on the perfect crystal."]}}